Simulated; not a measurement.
{"property": "core-level binding energies and their shifts (XPS)", "surface": "hydroxylated monoclinic HfO₂(-111), with 2.3 terminal OH and 2.3 bridging OH per nm²", "species": "CH2 (methylene), adsorbed whole. Its C is bonded to 1 Hf and 1 O of the surface. Within the slab 1 Hf–O bond opened.", "structure_from": "r²SCAN+rVV10 in our DFT code relaxed it, after a search with a learned potential. It's the lowest structure found in which the adsorbate stays whole, but the search also met a lower product of a reaction. In that functional it lies at -2.62 eV from the clean slab and the free adsorbate.", "series": ["Core levels after adsorption of CHx on hydroxylated monoclinic HfO₂(-111), with 2.3 terminal OH and 2.3 bridging OH per nm², changing the number of H", "Core levels after adsorption of CH2 on hydroxylated crystalline oxides, changing the oxide", "Core levels after adsorption of CH2 on the metals, nitrides and oxides that meet in selective deposition, changing the surface", "Core levels after adsorption of CH2 on monoclinic HfO₂(-111), changing how the surface is ended"], "slab": "The slab was cut from the bulk crystal, with 3 trilayers, of which the lowest is held. Water was split on it, at places that were sought with the learned potential PET-MAD and ranked in r²SCAN+rVV10. Its back has the same ending, which is held too. Here its cell has 14 H, 78 O, 36 Hf and C in all, on 1.31 nm², which makes 0.76 of the added species per nm². A terminal OH can lean over to bridge two Hf at almost no change of energy, so an adsorbate can move it. On the like face of ZrO₂ every OH is bridging.", "definition": "A binding energy is the energy that takes one electron out of that atom's core shell, with the other electrons relaxed and the nuclei held, as in the main line of an X-ray photoelectron spectrum (XPS). It counts from the clean face's vacuum level, with the substrate's own lines held where they are on the clean face, as spectra are aligned in practice. A measured spectrum counts from the sample's Fermi level, and so lies several eV lower, so it's the distances between the lines here, the substrate's included, that compare with one. A shift is this line less the other, so that a positive one is a higher binding energy. Its initial-state part is the change in the depth of the shell's Kohn–Sham level without a hole, and its final-state part is the rest, which is negative where the hole is better screened. Satellites, multiplets and vibrations are left out.", "method": "Plane-wave PAW DFT in VASP 6.6.1, in r²SCAN, HSE06 and PBEsol, all on that one structure, with a cutoff of 450 eV, real-space projectors, Gaussian smearing of 0.05 eV, the Γ point, and the Coulomb kernel cut off across the vacuum. The PAW files are H, O, Hf_sv_GW and C. Each energy is the difference of two self-consistent total energies, with and without the hole (ΔSCF). The hole is spherical and has no spin, and the rest of the core is frozen. The runs have no spin. The electron leaves the slab. Our own classical correction turns the thin slab, with a hole in every cell, into a thick solid with one hole. It treats the hole as a charge in a layered dielectric (after Komsa and Pasquarello, Phys. Rev. Lett. 110, 095505, 2013), whose permittivity is the slab's own answer to a field in r²SCAN. With a hole the bands' fillings are held, with few or no empty bands, so VASP's warnings of too few bands and of their order are expected. The energy is minimised until a step gains under 3 meV, or for at most 16 steps (twice, if those still gain over 30), in PBEsol from the ground state's orbitals, and then in each other functional from the last one's. That aims at the state which grows out of the ground state, though where the hole pulls an empty level down, electrons can drift into it. Charges are Bader's, from critic2, and count the hole's own. They're only a rough guide to a shift, since a hole makes its atom's basin swell, and the border between two atoms of one element moves easily. So a species' gain of Bader electrons overstates what the hole draws from the slab, most of all where its atom is bonded to the surface. A bond here is a distance within about 0.4 Å of the sum of two covalent radii.", "scale": "The calculation gives only differences, so each functional is made to match one measured line of each element, which no shift depends on: C 1s at 290.84 eV in CH4 gas (as given by Wang and Chong, 2025); Hf 4f7/2 at 14.2 eV from the Fermi level in hafnium (as given by the X-Ray Data Booklet), with HSE06 made to match r²SCAN on HfCl4 gas instead; O 1s at 539.9 eV in H2O gas (as given by Ozaki et al., 2016). ", "known_errors": "Our lab check was on OH, water and small molecules on oxides, half of them on TiO₂. r²SCAN missed 14 measured shifts between two lines of one element in one sample by 0.30 eV on average, or 11% of their mean size (HSE06 by 0.31 eV and PBEsol by 0.29 eV), and by 1.1 at most, and had the right sign in 14 of the 14 of 0.2 eV or more. It missed 4 distances between lines of unlike elements by 0.34 eV on average, or 0.16% (HSE06 by 0.26 eV and PBEsol by 0.53 eV), and by 0.5 at most. That met our own marks. It had no case like this one, with such a species on this sort of substrate, so these values' errors may be larger. A transition metal's own line in a compound is less sure: r²SCAN missed 6 measured shifts of Ti, Cr, Fe and Co between gases by 0.45 eV on average, or 18% (HSE06 by 0.30 eV). The scale of Hf is set in a metallic crystal, and carries over to other materials less well. On such scales r²SCAN's binding energies of gases were off from measurements by -0.1 to +0.1 eV for Sn, -1.2 to -0.3 eV for Ti, -1.1 to -0.3 eV for Cr, +0.3 to +0.4 eV for Fe and +0.2 to +0.9 eV for Co (at most 0.3%), and no other element was tested. A distance between such a line and another element's has that error too, and shifts between like compounds should be surer. On the molecules by which we chose the PAW files, r²SCAN's shifts differed on average from those of all-electron PySCF, whose whole core relaxes, by 0.05 eV for C (1%; 10 molecules; 0.03 eV in the final-state part alone), 0.04 eV for Hf (2%; 3 molecules; 0.25 eV in the final-state part alone) and 0.03 eV for O (2%; 8 molecules; 0.05 eV in the final-state part alone). In tests on a few insulators and semiconductors, a line moved by 0.03 eV on average and 0.16 at most with the holes twice as far apart, at the same coverage (21 holes, in PBEsol); by 0.03 eV on average and 0.10 at most with a thicker slab (9 holes, in PBEsol); by 0.01 eV on average and 0.08 at most with a finer k-mesh (15 holes, in PBEsol); by 0.03 eV on average and 0.13 at most with a cutoff of 600 eV and exact projectors (9 holes, in r²SCAN). Between our thin slabs of one compound, the distance of the substrate's own lines from each other varies by up to about 0.4 eV (0.7 in SrTiO₃). No shift of a surface species from a free molecule was checked against measurements, and such a one also has the error of the face's vacuum level. The lines are for this coverage, and include the field of the species in the other cells. In three PBEsol tests outside metals, a quarter of the coverage moved a line by 0.14 to 0.37 eV, or 14 to 27% of the species' change to the vacuum level. A line also depends on its structure: bonds 0.02 Å shorter moved one molecule's Hf 4f by 0.22 eV.", "substrate": {"about": "Its own lines are of a hole on one atom near the clean slab's middle, which is only 5 Å under its outermost atoms, moved by their initial-state shifts to the mean of that element's atoms there.", "binding_energy_eV": {"Hf 4f7/2": {"r²SCAN": 21.33, "HSE06": 21.31, "PBEsol": 20.97}, "O 1s": {"r²SCAN": 535.2, "HSE06": 535.2, "PBEsol": 535.35}}, "standard_deviation_of_those_atoms'_levels_in_r²SCAN_eV": {"Hf": 0.05, "O": 0.21}, "electronic_permittivity_in_the_slab's_middle_in_r²SCAN": 4.4, "change_of_the_vacuum_level_from_the_clean_face's_in_r²SCAN_eV": 0.0}, "lines": [{"line": "C 1s", "atom": "C1", "which_is": "C in CH2, bonded to 2 H, and to O and Hf of the surface", "atoms_like_it_with_itself": 1, "bond_lengths_ang": {"H": [1.09, 1.1], "surface O": [1.48], "surface Hf": [2.26]}, "height_over_the_clean_face's_outermost_heavy_atom_ang": 0.0, "binding_energy_eV": {"r²SCAN": 289.27, "HSE06": 289.34, "PBEsol": 289.35}, "shifts": [{"from": "free CH4's C bonded to 4 H", "eV": {"r²SCAN": -1.57, "HSE06": -1.5, "PBEsol": -1.49}, "initial-state_part_in_r²SCAN_eV": 0.99, "final-state_part_in_r²SCAN_eV": -2.56}], "in_r²SCAN": {"bader_charge_without_and_with_the_hole_e": [-0.02, -0.68], "species'_gain_of_bader_electrons_with_the_hole": 0.76, "correction_for_the_hole's_images_already_included_eV": 2.42}}, {"line": "Hf 4f7/2", "atom": "Hf2", "which_is": "surface Hf bonded to 5 O, and to C of the species", "atoms_like_it_with_itself": 1, "bond_lengths_ang": {"O": [2.03, 2.09, 2.09, 2.18, 2.25], "species C": [2.26]}, "height_over_the_clean_face's_outermost_heavy_atom_ang": -1.8, "binding_energy_eV": {"r²SCAN": 21.06, "HSE06": 21.02, "PBEsol": 20.75}, "shifts": [{"from": "the substrate's own line", "eV": {"r²SCAN": -0.27, "HSE06": -0.29, "PBEsol": -0.22}, "initial-state_part_in_r²SCAN_eV": -0.33, "final-state_part_in_r²SCAN_eV": 0.06}], "in_r²SCAN": {"bader_charge_without_and_with_the_hole_e": [2.55, 2.63], "correction_for_the_hole's_images_already_included_eV": 2.26}}, {"line": "O 1s", "atom": "O3", "which_is": "surface O bonded to 2 Hf, and to C of the species", "atoms_like_it_with_itself": 1, "bond_lengths_ang": {"Hf": [2.13, 2.2], "species C": [1.48]}, "height_over_the_clean_face's_outermost_heavy_atom_ang": -0.9, "binding_energy_eV": {"r²SCAN": 536.41, "HSE06": 536.39, "PBEsol": 536.55}, "shifts": [{"from": "the substrate's own line", "eV": {"r²SCAN": 1.2, "HSE06": 1.2, "PBEsol": 1.2}, "initial-state_part_in_r²SCAN_eV": 0.92, "final-state_part_in_r²SCAN_eV": 0.28}], "in_r²SCAN": {"bader_charge_without_and_with_the_hole_e": [-1.24, -0.75], "correction_for_the_hole's_images_already_included_eV": 2.32}}], "agreement_of_the_functionals": {"shifts_whose_sign_they_agree_on": 3, "shifts_whose_sign_they_disagree_on": 0, "their_mean_span": "0.05 eV, or 5% of the shifts' mean size"}, "clean_face's_top_atoms'_binding_energies_in_r²SCAN_eV": ["O bonded to H and Hf, 0.0 Å deep: 535.96", "Hf bonded to 7 O, 1.9 Å deep: 21.28", "Hf bonded to 7 O, 2.2 Å deep: 21.59", "O bonded to H and 2 Hf, 0.6 Å deep: 536.22", "O bonded to 3 Hf, 1.3 Å deep: 534.75", "O bonded to 3 Hf, 1.2 Å deep: 535.15", "Hf bonded to 6 O, 1.9 Å deep: 21.52", "O bonded to 4 Hf, 2.8 Å deep: 535.51", "O bonded to 3 Hf, 2.0 Å deep: 534.75", "O bonded to 3 Hf, 1.7 Å deep: 535.11", "O bonded to 3 Hf, 3.2 Å deep: 535.19"], "structure": {"about": "In Å, with z along the outward normal. The atoms with lines are numbered, and the rest of the species and the slab's nearest atoms follow.", "cell_ang": [[11.87, 0.0, 0.0], [-4.945, 11.033, 0.0], [0.0, 0.0, 22.0]], "atoms": ["C1 0.00 0.00 0.00", "Hf2 0.90 1.04 -1.79", "O3 -0.62 -1.03 -0.87", "H 0.71 -0.50 0.67", "H -0.79 0.43 0.61", "O 2.88 1.47 -1.64", "O 0.86 0.63 -3.84", "O 0.38 3.00 -1.25", "Hf -2.25 -0.67 -2.19", "O 1.84 -0.92 -1.88", "Hf 0.69 -2.61 -1.65", "O -1.22 1.27 -2.52", "H -2.77 1.14 -0.21", "H -1.22 2.67 0.59", "O -1.12 -2.48 -2.79", "O -2.02 2.73 0.04", "O -3.27 0.38 -0.60", "O 3.64 -1.06 0.03", "H 2.88 -2.58 -0.20", "O -3.46 -2.24 -1.72", "Hf 3.88 -0.43 -1.89", "O 2.31 3.85 -3.12", "Hf -0.90 1.42 -4.67", "Hf -1.70 3.27 -1.88", "O -0.28 -4.47 -1.30", "O 2.37 -3.33 -0.60"]}, "run_times": ["the ground state of a slab in VASP, in PBEsol and then r²SCAN and then HSE06, with its answer to a field (129 atoms): 2,667 s on 16 vCPUs (AMD EPYC).", "a core hole of a slab in VASP, in PBEsol and then r²SCAN and then HSE06, 3 runs (129 atoms): 1,707 to 2,173 s each on 16 vCPUs (AMD EPYC, Intel Xeon)."]}